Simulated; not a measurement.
{"material": "Lu₃Si₅ on AlP(110)", "family": "semiconductors under one contact", "design": {"semiconductor": "AlP", "face": "(110)", "contact": "Lu3Si5"}, "name": "Lu₃Si₅ on AlP(110)", "semiconductor": "AlP", "semiconductor_face": "(110)", "contact": "Lu3Si5", "contact_structure": "AlB₂ type with ordered vacancies", "contact_space_group": "P-62m", "spin": "none, so any magnetic order is left out", "terminating_element": null, "segregated_element": null, "method": "Periodic cells of alternating semiconductor and contact, each with two interfaces and its own orientation of the contact, which takes the strain. The learned potential PET-MAD chose each cell's endings and arrangement. Our DFT code then relaxed all but the semiconductor's middle in r²SCAN (PAW, 480 eV). A barrier joins r²SCAN's Fermi level to the bulk's HSE06 band edges through the electrostatic potential in that middle, with spin–orbit coupling in the valence edge. It and the interface energy are means of the cell's two interfaces. The interface energy is against the bulk semiconductor and the strained contact, whose strain energy is the learned potential's, at the chemical potentials given, which are in the middle of any range that is left free, and against the pure element for any added atoms. That with no reservoir has each cell at the potentials that favour it least, of those that the two crystals allow. A relaxation has settled once its forces are under 0.12 eV/Å and the next step promises under 0.03 eV, or once they are under 0.35 eV/Å and two steps have gained under 0.03 eV.", "check_against_measurements": {"summary": "The calculated electron barriers were compared with 84 published values, for cleanly laid metals and a few silicides on 16 semiconductors, and their difference between two semiconductors under one contact was 0.42 eV off (root mean square), or 0.38 eV without two partly finished cases. Diamond, SiC, GaN and ZnO were then set aside, as their barriers had been 0.6 to 1.2 eV off in separate checks of changing the contact, and on the other eleven it was 0.30 eV off, against 0.58 eV for predicting none, with barriers that were 0.16 eV too low on average, and nearly 0.4 eV on ZnS, ZnTe and CdTe. The difference between two contacts on one III–V crystal was worse than predicting none, and so was that between two nitrides or other such compounds on Si or Ge. On Ge, counting a later comparison, six of the seven contacts that were calculated under 0.35 eV measure 0.49 to 0.60. The ordered alloys, InAs, GaSb, AlSb, AlP, BP, BAs, BeTe, CdSe, the polar faces of CdS, compound contacts on any of these but Si and Ge, hole barriers, interface energies and the effect of changing the face are unchecked.", "properties": {"electron barrier": {"bar": "missed, with an error in a change of 0.42 eV, against a bar of 0.40 and 1.50 for predicting no change, once two partly finished cases are counted", "least_change_taken_as_resolved": "0.45 eV"}}, "failed": {"a barrier's change between two contacts on one III–V crystal": "an error in a change of 0.22 eV, against a bar of 0.40 and 0.17 for predicting no change", "a barrier's change between two nitrides or other such compounds on Si or Ge": "an error in a change of 0.36 eV, against a bar of 0.40 and 0.26 for predicting no change"}}, "known_limit": "Where our DFT code holds a lanthanide's 4f shell in the core, it uses pslibrary's PAW files with an added f projector. That projector was set by agreement with VASP, so a repeat in VASP isn't wholly independent.", "notes": ["the 4f electrons of Lu are held in the core, as for a trivalent atom", "every interface is clean and at 0 K; the search lets the outer 3 to 4 Å of each crystal mix, which for a reactive metal can take up most or all of the contact, as that may be only 11 Å thick", "the search is short and can miss the lowest arrangement, and the barriers have no image lowering or band bending", "the k-mesh is shifted to leave out the zone's centre, so states at a band's very edge aren't sampled; a negative barrier means that the Fermi level lies in the band, and its size is rough", "VASP supplied the band edges' small steps from the k-mesh to the true extrema, and the spin–orbit shift"], "caution": "Some of these results are doubtful; see the notes after them.", "electron_barrier_eV": 0.57, "hole_barrier_eV": 1.69, "hse06_band_gap_eV": 2.26, "interface_energy_J_per_m2": 0.4, "interface_energy_with_no_reservoir_J_per_m2": 1.23, "values_are": "means over the cells", "cells_without_a_result": 0, "barrier_standard_error_eV": 0.18, "barrier_standard_error_is": "from the difference between a cell's two interfaces", "chemical_potentials_against_the_elements_eV": {"Al": -0.75, "P": -0.75, "Lu": -0.87, "Si": -0.52}, "cells": [{"contact_face": "(11-20)", "contact_strains_percent": [-2.0, -4.7], "area_angstrom2": 84.7, "formula": "Al60Lu31P62Si41", "electron_barrier_eV": 0.59, "hole_barrier_eV": 1.67, "interface_energy_J_per_m2": 0.41, "rough_electron_barriers_at_the_semiconductors_upper_and_lower_faces_from_the_field_in_its_middle_eV": [0.39, 0.79], "k_mesh": [4, 2, 1], "largest_force_eV_per_angstrom": 0.088, "relaxation_settled": true, "thickest_mixed_layer_angstrom": 1.5, "contact_atoms": 72, "contact_atoms_over_3.6_angstrom_from_the_semiconductors": 54, "structure_from_the_learned_potential": {"lattice_angstrom": [[7.738, 0.0, 0.0], [0.0, 10.944, 0.0], [3.835, 2.91, 45.37]], "species": ["Si", "Si", "Si", "Si", "Si", "Si", "Si", "Si", "Si", "Si", "Lu", "Lu", "Si", "Lu", "Lu", "Lu", "Lu", "P", "P", "P", "Al", "Al", "P", "P", "Al", "Al", "P", "Al", "Al", "Al", "Al", "P", "P", "P", "P", "P", "P", "P", "Al", "Al", "Al", "Al", "Al", "Al", "Al", "Al", "P", "P", "P", "P", "Al", "P", "Al", "P", "Al", "P", "Al", "P", "Al", "P", "Al", "P", "Al", "P", "Al", "P", "Al", "P", "Al", "P", "Al", "P", "Al", "P", "Al", "P", "Al", "P", "Al", "P", "Al", "P", "Al", "P", "Al", "P", "Al", "P", "Al", "P", "Al", "P", "Al", "P", "Al", "P", "Al", "P", "Al", "P", "Al", "P", "Al", "P", "Al", "P", "P", "P", "P", "P", "Al", "Al", "Al", "Al", "Al", "Al", "Al", "Al", "P", "P", "P", "P", "P", "Al", "Al", "P", "P", "Al", "Al", "P", "Al", "P", "P", "Al", "Al", "Al", "P", "P", "Lu", "P", "Lu", "Lu", "Lu", "Lu", "Lu", "Lu", "Si", "Si", "Si", "Si", "Si", "Si", "Si", "Si", "Si", "Si", "Lu", "Lu", "Lu", "Lu", "Lu", "Lu", "Si", "Si", "Si", "Si", "Si", "Si", "Si", "Si", "Si", "Si", "Lu", "Lu", "Lu", "Lu", "Lu", "Lu", "Si", "Si", "Si", "Si", "Si", "Si", "Si", "Si", "Si", "Si", "Lu", "Lu", "Lu", "Lu", "Lu", "Lu"], "cartesian_positions_angstrom": [[7.752, 5.707, -18.73], [3.881, 5.647, -18.584], [7.753, 1.66, -18.063], [3.884, 1.702, -18.03], [7.753, 9.556, -17.976], [3.886, 9.641, -17.959], [7.753, 3.879, -17.277], [3.882, 7.444, -17.062], [7.751, 7.414, -17.017], [3.882, 3.831, -16.975], [1.956, 5.64, -16.12], [5.811, 5.64, -16.119], [7.757, 10.953, -16.001], [5.861, 2.062, -15.999], [1.905, 2.068, -15.998], [5.726, 9.125, -15.804], [2.045, 9.123, -15.801], [7.751, 3.877, -15.05], [5.827, 7.051, -13.715], [1.934, 7.051, -13.713], [3.883, 10.756, -13.633], [3.881, 5.634, -13.61], [2.03, 1.313, -13.452], [5.736, 1.31, -13.452], [7.754, 11.04, -13.431], [7.75, 5.673, -13.415], [3.881, 4.191, -11.691], [1.979, 2.764, -11.608], [5.782, 2.761, -11.608], [5.805, 8.198, -11.604], [1.957, 8.197, -11.602], [0.011, 4.126, -11.618], [7.751, 9.541, -11.601], [3.881, 9.54, -11.578], [5.808, 1.393, -9.671], [1.949, 1.393, -9.672], [1.937, 6.821, -9.684], [5.819, 6.822, -9.684], [3.878, 5.471, -9.681], [7.748, 10.965, -9.679], [3.878, 10.956, -9.67], [7.747, 5.453, -9.646], [1.939, 8.214, -7.749], [5.811, 8.214, -7.749], [5.808, 2.735, -7.723], [1.942, 2.735, -7.723], [3.875, 4.103, -7.747], [0.006, 9.585, -7.752], [3.876, 9.578, -7.745], [7.744, 4.095, -7.719], [0.003, -0.0, -5.801], [5.807, 6.845, -5.815], [0.003, 5.48, -5.794], [5.806, 1.363, -5.801], [3.872, -0.003, -5.799], [1.938, 6.845, -5.815], [3.872, 5.477, -5.804], [1.94, 1.363, -5.801], [1.935, 2.736, -3.869], [0.0, 9.576, -3.869], [1.935, 8.208, -3.869], [0.0, 4.104, -3.869], [5.804, 2.736, -3.869], [3.869, 9.576, -3.869], [5.804, 8.208, -3.869], [3.869, 4.104, -3.869], [3.869, 5.472, -1.935], [1.935, 1.368, -1.935], [3.869, 10.944, -1.935], [1.935, 6.84, -1.935], [0.0, 5.472, -1.935], [5.804, 1.368, -1.935], [0.0, 10.944, -1.935], [5.804, 6.84, -1.935], [5.804, 8.208, 0.0], [3.869, 4.104, 0.0], [5.804, 2.736, 0.0], [3.869, 9.576, 0.0], [1.935, 8.208, 0.0], [0.0, 4.104, 0.0], [1.935, 2.736, 0.0], [0.0, 9.576, 0.0], [0.0, 0.0, 1.935], [5.804, 6.84, 1.935], [0.0, 5.472, 1.935], [5.804, 1.368, 1.935], [3.869, 0.0, 1.935], [1.935, 6.84, 1.935], [3.869, 5.472, 1.935], [1.935, 1.368, 1.935], [1.935, 2.736, 3.869], [0.0, 9.576, 3.869], [1.935, 8.208, 3.869], [0.0, 4.104, 3.869], [5.804, 2.736, 3.869], [3.869, 9.576, 3.869], [5.804, 8.208, 3.869], [3.869, 4.104, 3.869], [3.866, 5.472, 5.795], [1.933, 1.357, 5.798], [3.866, -0.01, 5.808], [1.933, 6.839, 5.817], [-0.004, 5.473, 5.804], [5.8, 1.357, 5.798], [-0.004, -0.0, 5.787], [5.799, 6.839, 5.817], [-0.006, 9.569, 7.717], [3.863, 4.085, 7.724], [3.863, 9.568, 7.766], [-0.006, 4.096, 7.757], [5.798, 2.726, 7.715], [1.927, 2.726, 7.715], [5.8, 8.203, 7.75], [1.925, 8.204, 7.75], [3.859, 5.473, 9.631], [7.729, 10.917, 9.648], [-0.01, 5.483, 9.672], [3.86, 10.929, 9.706], [1.921, 1.357, 9.655], [5.798, 1.357, 9.655], [5.787, 6.826, 9.697], [1.933, 6.827, 9.698], [7.725, 9.447, 11.515], [5.731, 2.784, 11.521], [1.985, 2.78, 11.523], [3.856, 4.193, 11.607], [3.856, 9.571, 11.668], [5.747, 8.15, 11.666], [1.963, 8.15, 11.668], [7.728, 4.179, 11.697], [7.723, 10.878, 13.326], [5.745, 1.354, 13.423], [1.967, 1.348, 13.425], [3.852, 5.442, 13.666], [7.72, 5.763, 13.689], [3.86, 10.767, 13.76], [5.706, 6.98, 13.741], [1.996, 6.978, 13.744], [-0.009, 2.921, 14.067], [7.719, 10.229, 15.553], [1.97, 8.551, 16.029], [5.729, 8.551, 16.03], [5.741, 5.08, 16.079], [1.963, 5.081, 16.079], [5.74, 1.054, 16.206], [1.96, 1.052, 16.21], [7.721, 3.041, 16.837], [3.851, 3.074, 16.851], [7.719, 6.841, 17.101], [3.848, 6.988, 17.354], [3.849, 10.056, 17.478], [7.72, 8.983, 18.093], [7.718, 1.146, 18.313], [7.719, 4.891, 18.323], [3.85, 4.908, 18.335], [3.85, 1.257, 18.382], [5.784, 3.082, 19.298], [1.915, 3.081, 19.297], [5.82, 6.679, 19.434], [1.879, 6.678, 19.436], [5.8, 10.493, 19.546], [1.897, 10.493, 19.547], [7.719, 8.562, 20.42], [3.849, 8.578, 19.885], [7.719, 1.652, 20.713], [3.85, 1.666, 20.785], [7.719, 4.47, 20.749], [3.849, 4.53, 20.742], [7.718, 6.652, 21.674], [3.848, 6.775, 21.563], [7.718, 10.452, 21.732], [3.849, 10.353, 21.621], [5.786, 8.56, 22.639], [1.912, 8.56, 22.638], [5.777, 1.168, 22.808], [1.92, 1.168, 22.809], [5.768, 5.013, 22.784], [1.926, 5.012, 22.785], [7.716, 3.088, 23.409], [3.848, 3.09, 23.36], [7.719, 7.12, 24.058], [3.849, 7.099, 24.012], [7.718, 9.958, 24.13], [3.849, 10.022, 24.052], [7.716, 1.269, 24.961], [3.847, 1.28, 24.926], [7.717, 4.9, 24.929], [3.848, 4.923, 24.914], [5.781, 3.086, 25.92], [1.916, 3.086, 25.919], [5.805, 6.654, 26.085], [1.89, 6.654, 26.086], [5.786, 10.512, 26.139], [1.909, 10.511, 26.14]]}, "structure_relaxed_in_r2scan": {"lattice_angstrom": [[7.738, 0.0, 0.0], [0.0, 10.944, 0.0], [3.838, 2.925, 45.441]], "species": ["Si", "Si", "Si", "Si", "Si", "Si", "Si", "Si", "Si", "Si", "Lu", "Lu", "Si", "Lu", "Lu", "Lu", "Lu", "P", "P", "P", "Al", "Al", "P", "P", "Al", "Al", "P", "Al", "Al", "Al", "Al", "P", "P", "P", "P", "P", "P", "P", "Al", "Al", "Al", "Al", "Al", "Al", "Al", "Al", "P", "P", "P", "P", "Al", "P", "Al", "P", "Al", "P", "Al", "P", "Al", "P", "Al", "P", "Al", "P", "Al", "P", "Al", "P", "Al", "P", "Al", "P", "Al", "P", "Al", "P", "Al", "P", "Al", "P", "Al", "P", "Al", "P", "Al", "P", "Al", "P", "Al", "P", "Al", "P", "Al", "P", "Al", "P", "Al", "P", "Al", "P", "Al", "P", "Al", "P", "Al", "P", "P", "P", "P", "P", "Al", "Al", "Al", "Al", "Al", "Al", "Al", "Al", "P", "P", "P", "P", "P", "Al", "Al", "P", "P", "Al", "Al", "P", "Al", "P", "P", "Al", "Al", "Al", "P", "P", "Lu", "P", "Lu", "Lu", "Lu", "Lu", "Lu", "Lu", "Si", "Si", "Si", "Si", "Si", "Si", "Si", "Si", "Si", "Si", "Lu", "Lu", "Lu", "Lu", "Lu", "Lu", "Si", "Si", "Si", "Si", "Si", "Si", "Si", "Si", "Si", "Si", "Lu", "Lu", "Lu", "Lu", "Lu", "Lu", "Si", "Si", "Si", "Si", "Si", "Si", "Si", "Si", "Si", "Si", "Lu", "Lu", "Lu", "Lu", "Lu", "Lu"], "cartesian_positions_angstrom": [[7.752, 5.695, -18.68], [3.883, 5.618, -18.554], [7.752, 1.685, -18.117], [3.883, 1.725, -18.058], [7.752, 9.543, -18.008], [3.883, 9.542, -18.057], [7.752, 3.864, -17.278], [3.883, 7.41, -17.064], [7.752, 7.424, -17.028], [3.883, 3.812, -16.983], [1.94, 5.625, -16.145], [5.824, 5.625, -16.145], [7.752, 10.936, -16.043], [5.86, 2.076, -15.976], [1.906, 2.076, -15.976], [5.733, 9.104, -15.812], [2.032, 9.104, -15.812], [7.752, 3.851, -15.04], [5.826, 7.062, -13.723], [1.937, 7.062, -13.723], [3.881, 10.75, -13.636], [3.881, 5.651, -13.613], [2.022, 1.277, -13.444], [5.74, 1.278, -13.445], [7.75, 10.975, -13.473], [7.75, 5.704, -13.43], [3.88, 4.197, -11.707], [1.978, 2.77, -11.642], [5.781, 2.771, -11.642], [5.806, 8.193, -11.602], [1.952, 8.193, -11.602], [0.01, 4.142, -11.643], [7.748, 9.534, -11.588], [3.879, 9.526, -11.585], [5.808, 1.406, -9.69], [1.947, 1.406, -9.689], [1.936, 6.818, -9.68], [5.818, 6.818, -9.68], [3.877, 5.466, -9.697], [7.747, 10.971, -9.695], [3.877, 10.962, -9.701], [7.747, 5.451, -9.66], [1.94, 8.218, -7.758], [5.809, 8.218, -7.758], [5.805, 2.733, -7.735], [1.945, 2.733, -7.735], [3.875, 4.106, -7.75], [0.005, 9.592, -7.755], [3.874, 9.589, -7.756], [7.744, 4.093, -7.726], [0.003, -0.001, -5.809], [5.806, 6.85, -5.813], [0.003, 5.478, -5.806], [5.805, 1.366, -5.799], [3.872, -0.005, -5.81], [1.938, 6.85, -5.813], [3.872, 5.476, -5.814], [1.939, 1.366, -5.799], [1.935, 2.736, -3.869], [0.0, 9.576, -3.869], [1.935, 8.208, -3.869], [0.0, 4.104, -3.869], [5.804, 2.736, -3.869], [3.869, 9.576, -3.869], [5.804, 8.208, -3.869], [3.869, 4.104, -3.869], [3.869, 5.472, -1.935], [1.935, 1.368, -1.935], [3.869, 10.944, -1.935], [1.935, 6.84, -1.935], [0.0, 5.472, -1.935], [5.804, 1.368, -1.935], [0.0, 10.944, -1.935], [5.804, 6.84, -1.935], [5.804, 8.208, 0.0], [3.869, 4.104, 0.0], [5.804, 2.736, 0.0], [3.869, 9.576, 0.0], [1.935, 8.208, 0.0], [0.0, 4.104, 0.0], [1.935, 2.736, 0.0], [0.0, 9.576, 0.0], [0.0, 0.0, 1.935], [5.804, 6.84, 1.935], [0.0, 5.472, 1.935], [5.804, 1.368, 1.935], [3.869, 0.0, 1.935], [1.935, 6.84, 1.935], [3.869, 5.472, 1.935], [1.935, 1.368, 1.935], [1.935, 2.736, 3.869], [0.0, 9.576, 3.869], [1.935, 8.208, 3.869], [0.0, 4.104, 3.869], [5.804, 2.736, 3.869], [3.869, 9.576, 3.869], [5.804, 8.208, 3.869], [3.869, 4.104, 3.869], [3.866, 5.478, 5.795], [1.932, 1.367, 5.8], [3.866, -0.004, 5.807], [1.933, 6.848, 5.816], [-0.003, 5.478, 5.806], [5.8, 1.367, 5.8], [-0.003, 0.002, 5.794], [5.8, 6.848, 5.816], [-0.005, 9.584, 7.728], [3.864, 4.105, 7.723], [3.864, 9.59, 7.761], [-0.005, 4.115, 7.755], [5.8, 2.742, 7.722], [1.929, 2.742, 7.722], [5.798, 8.218, 7.754], [1.93, 8.218, 7.754], [3.862, 5.491, 9.637], [7.731, 10.934, 9.664], [-0.007, 5.506, 9.677], [3.862, 10.956, 9.707], [1.918, 1.382, 9.661], [5.806, 1.382, 9.661], [5.791, 6.851, 9.697], [1.933, 6.851, 9.697], [7.728, 9.477, 11.535], [5.741, 2.804, 11.536], [1.979, 2.803, 11.536], [3.859, 4.201, 11.597], [3.86, 9.584, 11.639], [5.752, 8.171, 11.675], [1.967, 8.172, 11.675], [7.729, 4.211, 11.693], [7.726, 10.915, 13.351], [5.737, 1.375, 13.423], [1.978, 1.374, 13.424], [3.856, 5.426, 13.661], [7.726, 5.795, 13.692], [3.858, 10.799, 13.693], [5.702, 6.983, 13.727], [2.011, 6.984, 13.728], [-0.012, 2.925, 14.084], [7.724, 10.223, 15.555], [1.95, 8.517, 16.047], [5.757, 8.518, 16.046], [5.712, 5.057, 16.088], [1.996, 5.058, 16.088], [5.747, 1.048, 16.213], [1.96, 1.048, 16.214], [7.723, 3.029, 16.858], [3.854, 3.035, 16.944], [7.723, 6.778, 17.022], [3.854, 6.969, 17.346], [3.854, 10.088, 17.375], [7.722, 8.854, 18.134], [7.722, 1.12, 18.31], [7.722, 4.872, 18.309], [3.853, 4.908, 18.349], [3.853, 1.206, 18.414], [5.787, 3.054, 19.292], [1.919, 3.054, 19.292], [5.847, 6.663, 19.445], [1.858, 6.663, 19.445], [5.802, 10.459, 19.53], [1.904, 10.459, 19.53], [7.722, 8.55, 20.432], [3.852, 8.543, 20.127], [7.722, 1.617, 20.715], [3.852, 1.678, 20.82], [7.722, 4.512, 20.726], [3.852, 4.514, 20.744], [7.721, 6.651, 21.679], [3.852, 6.712, 21.617], [7.721, 10.438, 21.717], [3.852, 10.377, 21.648], [5.778, 8.541, 22.606], [1.925, 8.541, 22.606], [5.787, 1.13, 22.858], [1.917, 1.129, 22.858], [5.778, 5.005, 22.83], [1.926, 5.005, 22.83], [7.721, 3.07, 23.465], [3.852, 3.071, 23.479], [7.721, 7.047, 24.036], [3.852, 7.047, 24.025], [7.721, 10.012, 24.103], [3.852, 10.056, 24.046], [7.721, 1.263, 24.995], [3.852, 1.25, 24.982], [7.721, 4.881, 24.976], [3.852, 4.916, 24.96], [5.778, 3.083, 25.954], [1.925, 3.083, 25.954], [5.814, 6.62, 26.152], [1.89, 6.62, 26.152], [5.792, 10.525, 26.194], [1.912, 10.525, 26.194]]}}, {"contact_face": "(0001)", "contact_strains_percent": [5.1, -6.7], "area_angstrom2": 105.9, "formula": "Al64Lu37P70Si45", "electron_barrier_eV": 0.55, "hole_barrier_eV": 1.71, "interface_energy_J_per_m2": 0.38, "rough_electron_barriers_at_the_semiconductors_upper_and_lower_faces_from_the_field_in_its_middle_eV": [0.86, 0.24], "k_mesh": [4, 2, 1], "largest_force_eV_per_angstrom": 0.113, "relaxation_settled": true, "thickest_mixed_layer_angstrom": 1.6, "contact_atoms": 82, "contact_atoms_over_3.6_angstrom_from_the_semiconductors": 59, "structure_from_the_learned_potential": {"lattice_angstrom": [[3.869, 5.472, 0.0], [-11.608, 10.944, 0.0], [3.142, -6.274, 40.454]], "species": ["Si", "Si", "Si", "Si", "Si", "Si", "Si", "Si", "Si", "Si", "Si", "Si", "Si", "Si", "Si", "Lu", "Lu", "Lu", "Lu", "Lu", "Lu", "Lu", "Lu", "Lu", "P", "P", "P", "P", "P", "P", "Al", "Al", "Al", "Al", "Lu", "Al", "Al", "Al", "P", "Al", "Al", "P", "P", "P", "P", "P", "P", "P", "P", "P", "Al", "Al", "Al", "Al", "Al", "Al", "Al", "Al", "Al", "Al", "P", "P", "P", "P", "P", "Al", "P", "Al", "P", "Al", "P", "Al", "P", "Al", "P", "Al", "P", "Al", "P", "Al", "P", "Al", "P", "Al", "P", "Al", "P", "Al", "P", "Al", "P", "Al", "P", "Al", "P", "Al", "P", "Al", "P", "Al", "P", "Al", "P", "Al", "P", "Al", "P", "Al", "P", "Al", "P", "Al", "P", "Al", "P", "Al", "P", "Al", "P", "Al", "P", "Al", "P", "Al", "P", "Al", "P", "Al", "P", "Al", "P", "Al", "P", "Al", "P", "P", "P", "P", "P", "P", "Al", "Al", "Al", "Al", "Al", "Al", "Al", "Al", "Al", "P", "Al", "P", "P", "P", "P", "P", "P", "P", "P", "Lu", "Lu", "Lu", "Lu", "Lu", "Lu", "Lu", "Lu", "Lu", "Si", "Si", "Si", "Si", "Si", "Si", "Si", "Si", "Si", "Si", "Si", "Si", "Si", "Si", "Si", "Lu", "Lu", "Lu", "Lu", "Lu", "Lu", "Lu", "Lu", "Lu", "Si", "Si", "Si", "Si", "Si", "Si", "Si", "Si", "Si", "Si", "Si", "Si", "Si", "Si", "Si", "Lu", "Lu", "Lu", "Lu", "Lu", "Lu", "Lu", "Lu", "Lu"], "cartesian_positions_angstrom": [[1.747, 3.056, -17.914], [-3.496, 7.134, -17.893], [-9.575, 9.89, -17.892], [-3.219, 9.865, -17.889], [-6.069, 12.589, -17.874], [-3.06, 4.782, -17.878], [-0.619, 4.351, -17.874], [0.535, 6.611, -17.86], [-0.894, 8.451, -17.843], [-0.961, 1.634, -17.838], [-5.544, 10.284, -17.829], [-5.864, 6.579, -17.826], [-7.254, 8.497, -17.821], [-8.469, 12.115, -17.798], [-8.075, 15.756, -17.788], [-1.652, 6.371, -16.031], [-4.156, 12.037, -15.968], [-10.621, 12.202, -15.902], [1.434, 4.91, -15.868], [-7.542, 10.427, -15.824], [-4.748, 8.399, -15.82], [-2.277, 3.062, -15.813], [-7.167, 13.964, -15.749], [-1.446, 10.143, -15.722], [-9.724, 10.299, -14.27], [-9.439, 13.925, -14.062], [-5.955, 12.153, -13.826], [-5.862, 6.767, -13.795], [2.137, 6.856, -13.7], [-1.919, 7.462, -13.667], [-3.536, 5.61, -13.632], [-3.942, 10.575, -13.585], [-0.159, 5.704, -13.571], [-8.064, 15.893, -13.436], [-8.317, 11.792, -12.665], [-5.735, 13.571, -11.726], [-5.797, 8.028, -11.691], [-1.926, 2.746, -11.674], [-3.768, 4.248, -11.643], [1.775, 3.159, -11.598], [-1.877, 8.413, -11.545], [-0.178, 4.361, -11.582], [-7.687, 9.425, -11.589], [-3.947, 9.53, -11.515], [-7.679, 14.968, -11.356], [-9.642, 12.307, -9.895], [-5.852, 12.247, -9.729], [1.96, 6.876, -9.71], [-5.809, 6.77, -9.694], [-1.919, 6.971, -9.656], [-3.801, 5.523, -9.642], [-7.709, 10.78, -9.636], [-3.904, 10.92, -9.611], [-0.03, 5.588, -9.586], [-7.716, 16.466, -9.573], [-9.635, 13.685, -7.824], [-5.833, 13.635, -7.764], [-5.805, 8.17, -7.75], [-1.916, 2.759, -7.741], [-1.921, 8.272, -7.692], [0.034, 4.106, -7.755], [-3.831, 4.135, -7.731], [-7.719, 15.057, -7.705], [-3.894, 9.567, -7.696], [-7.766, 9.518, -7.692], [-7.752, 10.941, -5.786], [-5.82, 12.302, -5.816], [-3.851, 5.489, -5.783], [-1.911, 6.845, -5.81], [-3.88, 10.951, -5.778], [-5.804, 6.828, -5.809], [-11.604, 10.957, -5.774], [-9.671, 12.326, -5.867], [0.02, 5.471, -5.792], [1.944, 6.847, -5.822], [-5.804, 13.68, -3.869], [-7.738, 9.576, -3.869], [-1.935, 8.208, -3.869], [-3.869, 4.104, -3.869], [-5.804, 8.208, -3.869], [-3.869, 9.576, -3.869], [-9.673, 13.68, -3.869], [-7.738, 15.048, -3.869], [-1.935, 2.736, -3.869], [0.0, 4.104, -3.869], [-7.738, 10.944, -1.935], [-5.804, 12.312, -1.935], [-3.869, 5.472, -1.935], [-1.935, 6.84, -1.935], [-3.869, 10.944, -1.935], [-5.804, 6.84, -1.935], [-11.608, 10.944, -1.935], [-9.673, 12.312, -1.935], [0.0, 5.472, -1.935], [1.935, 6.84, -1.935], [-5.804, 13.68, 0.0], [-7.738, 9.576, 0.0], [-1.935, 8.208, 0.0], [-3.869, 4.104, 0.0], [-5.804, 8.208, 0.0], [-3.869, 9.576, 0.0], [-9.673, 13.68, 0.0], [-7.738, 15.048, 0.0], [-1.935, 2.736, 0.0], [0.0, 4.104, 0.0], [-7.738, 10.944, 1.935], [-5.804, 12.312, 1.935], [-3.869, 5.472, 1.935], [-1.935, 6.84, 1.935], [-3.869, 10.944, 1.935], [-5.804, 6.84, 1.935], [-11.608, 10.944, 1.935], [-9.673, 12.312, 1.935], [0.0, 5.472, 1.935], [1.935, 6.84, 1.935], [-5.804, 13.68, 3.869], [-7.738, 9.576, 3.869], [-1.935, 8.208, 3.869], [-3.869, 4.104, 3.869], [-5.804, 8.208, 3.869], [-3.869, 9.576, 3.869], [-9.673, 13.68, 3.869], [-7.738, 15.048, 3.869], [-1.935, 2.736, 3.869], [0.0, 4.104, 3.869], [-7.78, 10.925, 5.78], [-5.836, 12.276, 5.838], [-3.848, 5.498, 5.829], [-1.916, 6.892, 5.878], [-3.855, 10.981, 5.748], [-5.787, 6.868, 5.839], [-11.607, 10.951, 5.792], [-9.675, 12.326, 5.838], [-0.008, 5.496, 5.748], [1.92, 6.842, 5.814], [-0.045, 4.042, 7.576], [-3.83, 9.589, 7.632], [-7.817, 9.472, 7.648], [-7.703, 15.034, 7.721], [-3.848, 4.221, 7.851], [-5.79, 8.265, 7.777], [-9.664, 13.72, 7.787], [-2.002, 2.733, 7.776], [-1.876, 8.267, 7.869], [-5.862, 13.554, 7.845], [-0.086, 5.437, 9.421], [-3.735, 11.03, 9.436], [-0.027, 0.198, 9.465], [-7.964, 10.814, 9.537], [1.79, 6.813, 9.663], [-3.791, 5.586, 9.837], [-9.643, 12.471, 9.816], [-5.745, 7.093, 9.838], [-5.899, 12.11, 9.907], [-1.838, 7.049, 9.948], [-0.57, 3.794, 10.984], [-8.325, 9.246, 11.318], [-3.395, 9.754, 11.337], [-7.949, 15.635, 11.542], [-5.958, 10.08, 11.847], [-3.391, 12.304, 12.205], [-3.964, 7.364, 12.324], [-0.952, 9.463, 12.37], [-9.67, 11.3, 12.359], [-1.428, 1.752, 12.373], [-6.573, 13.462, 12.483], [1.527, 3.708, 12.484], [-1.134, 5.812, 12.43], [-5.795, 8.418, 14.239], [0.486, 8.04, 14.289], [-5.422, 11.133, 14.385], [-3.268, 9.565, 14.421], [-7.783, 11.215, 14.384], [-3.125, 5.397, 14.41], [-5.501, 5.96, 14.401], [1.0, 5.696, 14.433], [-8.64, 13.366, 14.481], [-0.767, 3.906, 14.512], [3.413, 5.297, 14.575], [-1.948, 7.626, 14.441], [0.586, 1.966, 14.498], [-9.602, 9.599, 14.613], [-4.327, 13.227, 14.637], [-0.741, 9.484, 16.391], [-7.071, 9.536, 16.512], [1.827, 3.947, 16.493], [-1.105, 5.768, 16.537], [-3.617, 11.257, 16.63], [-10.094, 11.292, 16.661], [-4.118, 7.629, 16.413], [-6.646, 13.097, 16.467], [-1.621, 2.069, 16.47], [-6.726, 7.69, 18.56], [-9.339, 13.144, 18.61], [-0.322, 7.681, 18.52], [-5.306, 5.819, 18.513], [-7.926, 11.286, 18.529], [1.063, 5.782, 18.507], [-0.1, 3.575, 18.559], [-2.61, 9.094, 18.547], [-9.068, 9.081, 18.582], [-2.455, 3.986, 18.442], [-4.97, 9.44, 18.489], [-7.588, 14.901, 18.479], [-2.922, 6.314, 18.565], [-5.533, 11.729, 18.593], [-0.42, 0.77, 18.611], [-0.572, 9.59, 20.567], [-7.004, 9.6, 20.563], [1.957, 4.096, 20.557], [-1.028, 5.715, 20.572], [-3.588, 11.188, 20.576], [-10.072, 11.151, 20.581], [-4.239, 7.671, 20.57], [-6.853, 13.121, 20.569], [-1.724, 2.183, 20.565]]}, "structure_relaxed_in_r2scan": {"lattice_angstrom": [[3.869, 5.472, 0.0], [-11.608, 10.944, 0.0], [3.132, -6.277, 40.538]], "species": ["Si", "Si", "Si", "Si", "Si", "Si", "Si", "Si", "Si", "Si", "Si", "Si", "Si", "Si", "Si", "Lu", "Lu", "Lu", "Lu", "Lu", "Lu", "Lu", "Lu", "Lu", "P", "P", "P", "P", "P", "P", "Al", "Al", "Al", "Al", "Lu", "Al", "Al", "Al", "P", "Al", "Al", "P", "P", "P", "P", "P", "P", "P", "P", "P", "Al", "Al", "Al", "Al", "Al", "Al", "Al", "Al", "Al", "Al", "P", "P", "P", "P", "P", "Al", "P", "Al", "P", "Al", "P", "Al", "P", "Al", "P", "Al", "P", "Al", "P", "Al", "P", "Al", "P", "Al", "P", "Al", "P", "Al", "P", "Al", "P", "Al", "P", "Al", "P", "Al", "P", "Al", "P", "Al", "P", "Al", "P", "Al", "P", "Al", "P", "Al", "P", "Al", "P", "Al", "P", "Al", "P", "Al", "P", "Al", "P", "Al", "P", "Al", "P", "Al", "P", "Al", "P", "Al", "P", "Al", "P", "Al", "P", "Al", "P", "P", "P", "P", "P", "P", "Al", "Al", "Al", "Al", "Al", "Al", "Al", "Al", "Al", "P", "Al", "P", "P", "P", "P", "P", "P", "P", "P", "Lu", "Lu", "Lu", "Lu", "Lu", "Lu", "Lu", "Lu", "Lu", "Si", "Si", "Si", "Si", "Si", "Si", "Si", "Si", "Si", "Si", "Si", "Si", "Si", "Si", "Si", "Lu", "Lu", "Lu", "Lu", "Lu", "Lu", "Lu", "Lu", "Lu", "Si", "Si", "Si", "Si", "Si", "Si", "Si", "Si", "Si", "Si", "Si", "Si", "Si", "Si", "Si", "Lu", "Lu", "Lu", "Lu", "Lu", "Lu", "Lu", "Lu", "Lu"], "cartesian_positions_angstrom": [[1.78, 3.042, -17.923], [-3.429, 7.223, -17.889], [-9.586, 9.888, -17.894], [-3.222, 9.879, -17.91], [-6.074, 12.584, -17.904], [-3.063, 4.831, -17.896], [-0.636, 4.341, -17.901], [0.535, 6.599, -17.885], [-0.872, 8.444, -17.866], [-0.956, 1.639, -17.864], [-5.543, 10.284, -17.837], [-5.812, 6.586, -17.828], [-7.228, 8.485, -17.844], [-8.454, 12.11, -17.813], [-8.073, 15.767, -17.795], [-1.624, 6.349, -16.034], [-4.147, 12.008, -15.993], [-10.612, 12.176, -15.914], [1.437, 4.916, -15.891], [-7.55, 10.448, -15.838], [-4.774, 8.423, -15.828], [-2.339, 3.025, -15.873], [-7.192, 13.953, -15.769], [-1.42, 10.175, -15.778], [-9.729, 10.275, -14.252], [-9.458, 13.908, -14.073], [-5.927, 12.136, -13.818], [-5.83, 6.758, -13.769], [2.129, 6.85, -13.682], [-1.942, 7.41, -13.643], [-3.551, 5.582, -13.599], [-3.922, 10.628, -13.556], [-0.128, 5.718, -13.569], [-8.069, 15.875, -13.461], [-8.302, 11.806, -12.69], [-5.755, 13.597, -11.78], [-5.793, 8.049, -11.705], [-1.916, 2.737, -11.684], [-3.769, 4.225, -11.613], [1.748, 3.129, -11.622], [-1.882, 8.4, -11.554], [-0.183, 4.362, -11.587], [-7.695, 9.425, -11.585], [-3.938, 9.535, -11.508], [-7.721, 14.953, -11.366], [-9.657, 12.313, -9.872], [-5.865, 12.267, -9.751], [1.958, 6.883, -9.702], [-5.803, 6.784, -9.694], [-1.922, 6.967, -9.652], [-3.805, 5.518, -9.65], [-7.724, 10.789, -9.652], [-3.912, 10.943, -9.633], [-0.026, 5.583, -9.603], [-7.724, 16.456, -9.593], [-9.643, 13.678, -7.832], [-5.838, 13.635, -7.787], [-5.807, 8.178, -7.764], [-1.919, 2.763, -7.749], [-1.926, 8.273, -7.703], [0.03, 4.112, -7.753], [-3.838, 4.14, -7.724], [-7.726, 15.058, -7.709], [-3.896, 9.582, -7.708], [-7.768, 9.525, -7.696], [-7.755, 10.939, -5.794], [-5.823, 12.309, -5.818], [-3.857, 5.489, -5.788], [-1.914, 6.85, -5.806], [-3.885, 10.95, -5.788], [-5.809, 6.837, -5.808], [-11.603, 10.952, -5.783], [-9.673, 12.329, -5.855], [0.02, 5.47, -5.8], [1.946, 6.852, -5.819], [-5.804, 13.68, -3.869], [-7.738, 9.576, -3.869], [-1.935, 8.208, -3.869], [-3.869, 4.104, -3.869], [-5.804, 8.208, -3.869], [-3.869, 9.576, -3.869], [-9.673, 13.68, -3.869], [-7.738, 15.048, -3.869], [-1.935, 2.736, -3.869], [0.0, 4.104, -3.869], [-7.738, 10.944, -1.935], [-5.804, 12.312, -1.935], [-3.869, 5.472, -1.935], [-1.935, 6.84, -1.935], [-3.869, 10.944, -1.935], [-5.804, 6.84, -1.935], [-11.608, 10.944, -1.935], [-9.673, 12.312, -1.935], [0.0, 5.472, -1.935], [1.935, 6.84, -1.935], [-5.804, 13.68, 0.0], [-7.738, 9.576, 0.0], [-1.935, 8.208, 0.0], [-3.869, 4.104, 0.0], [-5.804, 8.208, 0.0], [-3.869, 9.576, 0.0], [-9.673, 13.68, 0.0], [-7.738, 15.048, 0.0], [-1.935, 2.736, 0.0], [0.0, 4.104, 0.0], [-7.738, 10.944, 1.935], [-5.804, 12.312, 1.935], [-3.869, 5.472, 1.935], [-1.935, 6.84, 1.935], [-3.869, 10.944, 1.935], [-5.804, 6.84, 1.935], [-11.608, 10.944, 1.935], [-9.673, 12.312, 1.935], [0.0, 5.472, 1.935], [1.935, 6.84, 1.935], [-5.804, 13.68, 3.869], [-7.738, 9.576, 3.869], [-1.935, 8.208, 3.869], [-3.869, 4.104, 3.869], [-5.804, 8.208, 3.869], [-3.869, 9.576, 3.869], [-9.673, 13.68, 3.869], [-7.738, 15.048, 3.869], [-1.935, 2.736, 3.869], [0.0, 4.104, 3.869], [-7.781, 10.935, 5.779], [-5.833, 12.286, 5.836], [-3.85, 5.501, 5.834], [-1.92, 6.896, 5.868], [-3.851, 10.986, 5.749], [-5.786, 6.878, 5.828], [-11.607, 10.949, 5.805], [-9.679, 12.334, 5.831], [-0.014, 5.496, 5.752], [1.918, 6.841, 5.807], [-0.05, 4.031, 7.566], [-3.827, 9.588, 7.615], [-7.813, 9.482, 7.63], [-7.702, 15.036, 7.735], [-3.85, 4.221, 7.826], [-5.79, 8.272, 7.783], [-9.667, 13.722, 7.789], [-2.013, 2.727, 7.778], [-1.87, 8.263, 7.871], [-5.852, 13.56, 7.861], [-0.105, 5.425, 9.416], [-3.706, 11.022, 9.421], [-0.043, 0.184, 9.505], [-7.965, 10.804, 9.527], [1.767, 6.799, 9.653], [-3.796, 5.538, 9.857], [-9.645, 12.466, 9.802], [-5.733, 7.096, 9.812], [-5.89, 12.089, 9.907], [-1.85, 7.036, 9.923], [-0.617, 3.762, 10.934], [-8.323, 9.227, 11.262], [-3.38, 9.721, 11.301], [-7.958, 15.634, 11.598], [-5.95, 10.076, 11.814], [-3.376, 12.259, 12.176], [-3.95, 7.329, 12.263], [-0.93, 9.453, 12.338], [-9.64, 11.314, 12.32], [-1.423, 1.715, 12.356], [-6.548, 13.467, 12.464], [1.466, 3.683, 12.449], [-1.103, 5.838, 12.383], [-5.822, 8.374, 14.217], [0.464, 8.024, 14.289], [-5.362, 11.117, 14.373], [-3.296, 9.619, 14.406], [-7.717, 11.184, 14.31], [-3.099, 5.407, 14.383], [-5.456, 5.946, 14.36], [0.996, 5.686, 14.389], [-8.647, 13.326, 14.464], [-0.754, 3.922, 14.508], [3.359, 5.323, 14.636], [-1.942, 7.648, 14.387], [0.576, 1.969, 14.488], [-9.542, 9.592, 14.605], [-4.27, 13.222, 14.627], [-0.734, 9.509, 16.4], [-7.073, 9.537, 16.533], [1.818, 3.939, 16.505], [-1.098, 5.795, 16.536], [-3.605, 11.266, 16.667], [-10.123, 11.273, 16.669], [-4.103, 7.648, 16.409], [-6.649, 13.096, 16.462], [-1.643, 2.09, 16.496], [-6.726, 7.674, 18.616], [-9.345, 13.118, 18.648], [-0.315, 7.679, 18.566], [-5.282, 5.83, 18.557], [-7.917, 11.284, 18.54], [1.048, 5.78, 18.539], [-0.11, 3.598, 18.584], [-2.608, 9.128, 18.586], [-9.072, 9.091, 18.61], [-2.458, 4.018, 18.491], [-4.967, 9.453, 18.52], [-7.597, 14.884, 18.506], [-2.905, 6.362, 18.581], [-5.534, 11.744, 18.632], [-0.447, 0.746, 18.646], [-0.551, 9.611, 20.649], [-6.976, 9.633, 20.625], [1.952, 4.103, 20.609], [-1.038, 5.701, 20.64], [-3.594, 11.166, 20.633], [-10.083, 11.126, 20.631], [-4.28, 7.659, 20.629], [-6.904, 13.113, 20.641], [-1.749, 2.18, 20.622]]}}], "notes_on_the_results": {"notes": ["in cell 2 the two interfaces together are rich in the semiconductor's anions, as the search could choose among a face's endings and add atoms; a real contact with fewer to draw on could have another barrier", "in 1 of its 2 cells the two crystals have mixed, so the interface isn't abrupt: the barrier there is that of the mixed layer found, and not of the contact's own crystal and face, and the interface energy includes the heat of that reaction, as far as this thin cell and short search let it go", "the search could add or remove atoms at the chemical potentials given, as if from a reservoir, and the interface energy includes what that gained; had the two crystals been their only source, with pure elements left over, the same cells would give 1.23 J/m², or less if those elements reacted in turn"]}, "run_times": ["structure search with the learned potential PET-MAD, 3 runs (194 to 216 atoms): 666 to 1,272 s each on 16 vCPUs (AMD EPYC).", "r²SCAN relaxation in our DFT code, 2 runs (194 to 216 atoms): 904 to 1,029 s each on 16 vCPUs (AMD EPYC).", "r²SCAN single point in our DFT code, 2 runs (194 to 216 atoms): 1,011 to 1,103 s each on 16 vCPUs (AMD EPYC, Intel Xeon)."]}